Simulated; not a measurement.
{"formula": "CaSn2GeTe4", "space_group": "P2/m", "property": "large polarons", "method": {"name": "r²SCAN+rVV10, by Fröhlich's model and Feynman's solution of it, from the band masses, the Born charges and the vibrations at Γ, with the response to a field in r²SCAN", "program": "dft", "known_error": "In our tests on six simple semiconductors and halides, the electrons' coupling lay within 20% of the value that follows from measurements in five (listed by Devreese, arXiv:cond-mat/0004497) and was half of it in CuCl (whose measured phonon we took from memory), and holes, edges of d or f bands and compounds of Pb, Bi or Po weren't tested."}, "notes": ["Spin–orbit coupling is left out. Where an edge is made of the levels of Sn or Te, other than s levels, it can change that carrier's mass severalfold, and the other values change with the mass.", "Masses are in electron masses, at the polar phonons' energy from each band edge, and α is the Fröhlich coupling. The model leaves out short-range forces, which can trap a carrier whatever its α.", "Here k is in the reciprocal vectors of the cell that is given.", "The remaining notes are on the crystal's structure and ground state.", "The ground state's two gaps alone don't show whether spin–orbit coupling has inverted the bands.", "With spin–orbit coupling a gap in r²SCAN+rVV10 is usually too narrow, unless the bands are inverted, so it needn't be nearer the real one than the gap without."], "caution": "Some of these results are doubtful; see the notes after them.", "values": {"electron_frohlich_coupling": null, "electron_polaron_binding_meV": null, "electron_polaron_mass_m_e": null, "hole_frohlich_coupling": null, "hole_polaron_binding_meV": null, "hole_polaron_mass_m_e": null, "mean_longitudinal_polar_phonon_meV": null}, "structure": {"cell": {"a": 7.672, "b": 4.413, "c": 7.689, "beta": 109.41}, "sites": [["Ca", "1a", 0, 0, 0], ["Sn", "1e", 0.5, 0.5, 0], ["Sn", "1g", 0.5, 0, 0.5], ["Ge", "1f", 0, 0.5, 0.5], ["Te", "2m", 0.238, 0, 0.7386], ["Te", "2n", 0.2428, 0.5, 0.2552]], "relaxed_in": "r²SCAN+rVV10", "starting_structure": "a calculated one from the Alexandria database"}, "ground_state": {"method": "r²SCAN+rVV10", "program": "dft", "energy_above_hull_meV_per_atom": 60, "magnetic_order": "none"}, "notes_on_the_results": {"notes": ["A vibration at Γ is imaginary, at 77i cm⁻¹, so the crystal would distort. That vibration's kinetic energy is 49% Ge, 31% Te and 19% Sn.", "ε∞ is 26.66. What follows is for the undistorted crystal, and leaves out any vibration that stays imaginary with the long wave's own field. By the others, 1/ε∞ − 1/ε₀, as a mean over directions, is 0.0635, which is over 1/ε∞, as it can be only in an unstable crystal. The longitudinal polar modes that screen most lie between 7 and 18 meV. Of all this, only ε∞ counts as a value.", "Electrons, at Γ: the conductivity mass is 0.10, and α uses ⟨√m⟩² = 0.18. Summed over the polar modes, α is 0.93, and with a mean phonon of 11 meV the length √(ħ/2mω) is 43.5 Å. The polaron is bound by 10.8 meV, and its mass is 0.14. With the band's anisotropy, the coupling is taken to add to the polaron's mass as α = 1.58 would in a round band. By direction and band, the masses run from about 0.035 to 1.1 or more, so one mass stands for them only roughly. None of these numbers for the electrons counts as a value, since the crystal would distort, and since in r²SCAN+rVV10 another valley at the zone-boundary point k = (0.5, 0.5, −0.5), or a flat stretch of the band, lies within 0.05 eV of their edge, and the model leaves that out.", "Holes, at the zone-boundary point k = (0.5, 0, 0): the conductivity mass is 0.32, and α uses ⟨√m⟩² = 0.32. Summed over the polar modes, α is 1.27, and with a mean phonon of 11 meV the length √(ħ/2mω) is 32.0 Å. The polaron is bound by 14.8 meV, and its mass is 0.41. None of these numbers for the holes counts as a value, since the crystal would distort.", "With so narrow a calculated gap, ε∞ and a light band's mass can be far off, and the polarons' values with them.", "The remaining notes are on the crystal's structure and ground state.", "In r²SCAN+rVV10, a gap as narrow as this crystal's is often half the real one, or less."]}, "run_times": {"this_property": ["r²SCAN+rVV10 finite-difference Γ-point phonons with their ground state (8 atoms, 144 k-points): 4.8 min on 16 vCPUs (Intel Xeon).", "r²SCAN DFPT permittivity and Born charges with their ground state (8 atoms, 144 k-points, 2,240-point non-uniform k-mesh for the field's response in a reduced basis): 35 min on 16 vCPUs (Intel Xeon).", "r²SCAN+rVV10 single point with band energies, 2 runs (8 atoms, 96 k-points, bands at 105 k-points): 6 to 12 s each on 16 vCPUs.", "r²SCAN+rVV10 single point with band energies, 2 runs (8 atoms, 96 k-points, bands at 5 k-points): 17 s each on 4 vCPUs (Intel Xeon).", "Together these used 11 vCPU-hours."]}}